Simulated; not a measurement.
{"formula": "BaZnWF7", "space_group": "P2_1/c", "property": "refractive index and optical absorption", "method": {"name": "r²SCAN+U by independent particles, moved to HSE06's gap, without excitons, local fields, phonons or spin–orbit coupling", "program": "dft", "known_error": "We have no test on magnets, and in our tests on 54 other crystals with direct gaps over 1.2 eV, it missed the refractive index measured below the gap by 3% on average."}, "notes": ["In a magnet one shift for all transitions is crude, and those within an ion's own shell, which colour many such crystals, are missing. If p, d or f levels of W form a band edge, spin–orbit coupling mixes them, which can brighten a weak or forbidden transition, though not one that parity forbids, and can shrink the spread between polarisations.", "Spin–orbit coupling, which is left out, may change the gap and this spectrum.", "The onsets share the error of HSE06's gap. In our one test on a magnet of a 4d or 5d metal HSE06's gap was about 2 eV wider than the measured one, and in 44 magnetic insulators of 3d metals it missed by 0.7 eV on average.", "The remaining notes are on the crystal's structure and ground state.", "The gap in r²SCAN+U may be too narrow, but a U on Mo or W can also open a gap in a crystal that is really a metal.", "The magnetic orders were compared without spin–orbit coupling, which is strong on W, and can change which is lowest.", "r²SCAN+U can choose the wrong magnetic order, or give one to a crystal that really has none."], "caution": "The crystal's structure or ground state is in some doubt; see the notes after the results.", "values": {"refractive_index_at_long_wavelengths": 1.61, "electronic_permittivity": 2.61, "refractive_index_at_589_nm": 1.63, "birefringence_at_long_wavelengths": 0.007, "birefringence_at_589_nm": 0.007, "abbe_number": 61, "onset_of_direct_absorption_at_1_per_μm_eV": 5.02, "onset_above_band_gap_eV": 1.78, "onset_of_direct_absorption_at_10_per_μm_eV": 7.55, "direct_absorption_at_589_nm_per_μm": 0, "efficiency_of_an_ideal_solar_cell_0.5_μm_thick_by_direct_absorption_percent": 0.1}, "structure": {"cell": {"a": 5.656, "b": 10.124, "c": 9.765, "beta": 92.5}, "sites": [["Ba", "4e", 0.2389, 0.1759, 0.0048], ["Zn", "4e", 0.1858, 0.6061, 0.8078], ["W", "4e", 0.3044, 0.6105, 0.1825], ["F", "4e", 0.0058, 0.7123, 0.2451], ["F", "4e", 0.0984, 0.5406, 0.6282], ["F", "4e", 0.1356, 0.0635, 0.6209], ["F", "4e", 0.2375, 0.7008, 0.9909], ["F", "4e", 0.3705, 0.0466, 0.38], ["F", "4e", 0.3991, 0.538, 0.3724], ["F", "4e", 0.4752, 0.7162, 0.7463]], "relaxed_in": "r²SCAN+U (U = 3 eV on W)", "starting_structure": "a calculated one from the Alexandria database"}, "ground_state": {"method": "r²SCAN+U", "program": "dft", "energy_above_hull_meV_per_atom": 40, "magnetic_order": "antiferromagnetic", "kind_of_order_is_decided_in_this_method": false}, "notes_on_the_results": {"notes": ["Every transition is moved down by 0.18 eV, which makes the least direct gap 3.25 eV, as in HSE06. That is also its band gap, to within 0.02 eV.", "The transition across r²SCAN+U's least direct gap, at Γ, is forbidden or nearly so: its Kane energy 2|p|²/m is under 0.01 eV. No transition at that point up to 3.0 eV higher has a mean Kane energy of 1 eV.", "Direct absorption that is under 1 per μm, but can still matter in a thick piece, begins at the least direct gap of 3.25 eV.", "Some polarisation reaches 1 per μm at 4.80 eV, and at 5.07 eV all of them do, a spread of 0.27 eV. The first polarisation lies at 23° from c and the last at 26° from a, 90° apart. In between, the strongest absorption falls back to 0.94 per μm, at 4.98 eV.", "The remaining notes are on the crystal's structure and ground state.", "The lowest calculated mixture of competing phases rests on the fitted energy of W, with which that metal's compounds are usually off by 0.1 eV for each of its atoms, and seldom by over 0.3. Alloys and other metal-rich compounds of W are left out in r²SCAN+U, and one of them might lower the mixture.", "The magnetic order is undecided, since the lowest states are too close to rank with confidence.", "The gap depends on the order: in r²SCAN+U and on the same k-points, another state, with a net moment of 1.5 μB per formula unit, has a gap that is 0.14 eV narrower.", "The ground state's band edges weren't searched for again with spin–orbit coupling, so its gap with that may be too wide."]}, "run_times": {"this_property": ["HSE06 single point with band energies (40 atoms, 12 k-points, bands at 6 k-points, spin-polarised): 3.1 min on 32 vCPUs (Intel Xeon).", "PBEsol+U single point (40 atoms, 4 k-points, spin-polarised): 26 s on 4 vCPUs (Intel Xeon).", "HSE06 single point (40 atoms, 12 k-points, spin-polarised): 55 s on 16 vCPUs (AMD EPYC).", "r²SCAN+U single point with independent-particle optics (40 atoms, 72 k-points, 36-point k-mesh for the optics, 330 bands, k·p interpolation between the k-points, spin-polarised): 3.0 min on 16 vCPUs (AMD EPYC).", "r²SCAN+U single point with independent-particle optics (40 atoms, 72 k-points, 1 k-point for the optics, 103 empty bands, spin-polarised): 9.9 min on 16 vCPUs (Intel Xeon).", "Together these used 5.4 vCPU-hours."]}}